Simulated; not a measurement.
{"formula": "Cu2C5NH4SBr", "space_group": "Pc", "property": "Bader charges", "method": {"name": "r²SCAN, with Bader's analysis of the density", "program": "our DFT code", "known_error": "In our tests on over 100 crystals, our DFT code's and VASP's mean charges of an element differed by 0.01 e in the median, and by about 0.3 e at most, in perchlorates, where our DFT code's match a calculation with all the electrons."}, "notes": ["Sites are numbered by element in the order of the structure's list, and are given only where an element's atoms differ by 0.05 e or more.", "A Bader charge is not an oxidation state: in a salt it's usually smaller, and in an alloy it also counts how the atoms share the space.", "Our own script averages the atoms' charges, and gives any maximum of the density on a bond between two like atoms of a non-metal or metalloid to those atoms.", "The remaining notes are on the crystal's structure and ground state.", "r²SCAN binds monovalent Cu in halides too weakly against divalent Cu and the metal, by 0.3 to 0.5 eV for each Cu atom in our tests against measurement. So it makes the real CuCl, CuBr and CuI unstable, and halides with less Cu too stable.", "r²SCAN puts Cu's and Ag's filled d levels too high, so such a compound's gap is typically 0.6 to 1.1 eV too narrow, and can close."], "values": {"mean_charges_e": {"N": -1.32, "H": 0.08, "Cu": 0.54, "C": 0.17, "S": -0.38, "Br": -0.58}, "charges_of_unlike_sites_e": {"Cu1": 0.59, "Cu2": 0.49, "C1": 0.0, "C2": 0.52, "C3": 0.0, "C4": 0.52, "C5": -0.16}, "mean_basin_volumes_Å3": {"N": 13.6, "H": 6.6, "Cu": 15.7, "C": 10.8, "S": 20.9, "Br": 33.7}}, "structure": {"cell": {"a": 3.937, "b": 7.891, "c": 11.72, "beta": 94.22}, "sites": [["N", "2a", 0, 0.2384, 0], ["H", "2a", 0.173, 0.3768, 0.3935], ["H", "2a", 0.2015, 0.315, 0.8509], ["H", "2a", 0.7372, 0.4905, 0.2074], ["H", "2a", 0.7903, 0.1913, 0.1537], ["Cu", "2a", 0.0133, 0.0076, 0.4692], ["Cu", "2a", 0.4612, 0.1301, 0.6661], ["C", "2a", 0.084, 0.4689, 0.453], ["C", "2a", 0.1012, 0.3596, 0.9293], ["C", "2a", 0.8431, 0.4577, 0.1276], ["C", "2a", 0.8717, 0.2898, 0.0976], ["C", "2a", 0.9552, 0.417, 0.5552], ["S", "2a", 0.946, 0.2024, 0.5991], ["Br", "2a", 0.4595, 0.0547, 0.328]], "relaxed_in": "r²SCAN", "starting_structure": "a measured one from the Crystallography Open Database"}, "ground_state": {"method": "r²SCAN", "program": "our DFT code", "energy_above_hull_meV_per_atom": 233, "magnetic_order": "none"}, "run_times": {"this_property": ["Our DFT code, r²SCAN single point with Bader charges (28 atoms, 120 k-points): 29 s on 16 vCPUs (AMD EPYC)."]}}